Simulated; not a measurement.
{"formula": "Ni(ClO4)2", "space_group": "R-3", "property": "Bader charges", "method": {"name": "r²SCAN+rVV10, with Bader's analysis of the density", "program": "our DFT code", "known_error": "In our tests on over 100 crystals, our DFT code's and VASP's mean charges of an element differed by 0.01 e in the median, and by about 0.3 e at most, in perchlorates, where our DFT code's match a calculation with all the electrons."}, "notes": ["A Bader charge is not an oxidation state: in a salt it's usually smaller, and in an alloy it also counts how the atoms share the space.", "Our own script averages the atoms' charges, and gives any maximum of the density on a bond between two like atoms of a non-metal or metalloid to those atoms.", "The remaining notes are on the crystal's structure and ground state.", "Without a U, the gap in r²SCAN+rVV10 of a compound with moments on an open d shell can be several times too narrow.", "r²SCAN+rVV10 can choose the wrong magnetic order, or give one to a crystal that really has none."], "caution": "The crystal's structure or ground state is in some doubt; see the notes after the results.", "values": {"mean_charges_e": {"Ni": 1.46, "Cl": 3.34, "O": -1.02}, "mean_basin_volumes_Å3": {"Ni": 8.7, "Cl": 5.4, "O": 13.8}}, "structure": {"cell": {"a": 4.725, "c": 20.99}, "sites": [["Ni", "3a", 0, 0, 0], ["Cl", "6c", 0, 0, 0.2512], ["O", "6c", 0, 0, 0.1842], ["O", "18f", 0.0132, 0.2968, 0.7243]], "relaxed_in": "r²SCAN+rVV10", "starting_structure": "a calculated one from the Materials Project"}, "ground_state": {"method": "r²SCAN+rVV10", "program": "our DFT code", "energy_above_hull_meV_per_atom": 164, "magnetic_order": "ferromagnetic", "kind_of_order_is_decided_in_this_method": false}, "notes_on_the_results": {"notes": ["The basins leave out 4% of the cell, where the density is under 0.001 electrons per bohr³.", "The remaining notes are on the crystal's structure and ground state.", "The magnetic order is undecided, since the lowest states are too close to rank with confidence."]}, "run_times": {"this_property": ["Our DFT code, r²SCAN+rVV10 single point with Bader charges (11 atoms, 338 k-points, spin-polarised): 18 s on 16 vCPUs (AMD EPYC)."]}}